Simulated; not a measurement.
{"formula": "Ni3Rh3Se8", "space_group": "R-3m", "property": "electric field gradients and quadrupole couplings", "method": {"name": "r²SCAN", "program": "our DFT code", "known_error": "In our tests on 74 crystals, none a known magnet or with a U, 83 quadrupole couplings lay typically 10% from the measured ones, but small ones can be far off, and in four salts with nearly degenerate d orbitals Fe's Mössbauer splittings were mostly 1.6 to 3 times too large."}, "notes": ["The gradients are for atoms at rest. Vzz is the tensor's principal value of largest size. A coupling is the size of eQVzz/h, for the isotope's tabulated quadrupole moment Q (Stone, IAEA, INDC(NDS)-0833, 2021). A site's number counts its element's sites in the structure's order.", "The gradients are those of the magnetic state, whose order, uneven filling of the orbitals or slight distortion can give a site a gradient or an asymmetry that the structure's symmetry forbids. Where it makes a site's atoms differ, the largest is given. An NQR line leaves out the hyperfine field of that order, which would split it.", "The remaining notes are on the crystal's structure and ground state.", "Without a U, r²SCAN can turn an insulating sulfide or selenide with moments into a metal, as r²SCAN did GaV₄S₈ in our tests, though most such metals had no gap in HSE06 either."], "caution": "Some of these results are doubtful; see the notes after them.", "values": {"sites": {"Ni1": {"Vzz_1e21_V_per_m2": -2.53, "asymmetry": 0.0, "Vzz_axis": "along c", "isotope": "61Ni", "quadrupole_coupling_size_MHz": 9.91, "highest_NQR_line_MHz": 4.95}, "Ni2": {"Vzz_1e21_V_per_m2": 1.89, "asymmetry": 0.0, "Vzz_axis": "along c (towards a neighbouring Se)", "isotope": "61Ni", "quadrupole_coupling_size_MHz": 7.41, "highest_NQR_line_MHz": 3.71}, "Rh": {"Vzz_1e21_V_per_m2": -4.19, "asymmetry": 0.12}, "Se1": {"Vzz_1e21_V_per_m2": 0.06, "asymmetry": 0.0}, "Se2": {"Vzz_1e21_V_per_m2": 3.15, "asymmetry": 0.16}}}, "structure": {"cell": {"a": 7.161, "c": 17.447}, "sites": [["Ni", "3a", 0, 0, 0], ["Ni", "6c", 0, 0, 0.3754], ["Rh", "9d", 0.5, 0, 0.5], ["Se", "6c", 0, 0, 0.244], ["Se", "18h", 0.1576, 0.8424, 0.0834]], "relaxed_in": "r²SCAN", "starting_structure": "a guess, made by putting other elements into another crystal's structure, and relaxing or resizing it with learned potentials"}, "ground_state": {"method": "r²SCAN", "program": "our DFT code", "energy_above_hull_meV_per_atom": 0, "magnetic_order": "antiferromagnetic", "kind_of_order_is_decided_in_this_method": false}, "notes_on_the_results": {"notes": ["By Löwdin's projections, Ni1's d orbitals hold 8.69 electrons, and dxy + dx²−y² − (dxz + dyz)/2 − dz² is −0.10, with z along the axis of Vzz; Ni2's d orbitals hold 8.83 electrons, and dxy + dx²−y² − (dxz + dyz)/2 − dz² is +0.06, with z along the axis of Vzz. These counts move charge from anions to cations, so they compare only between sites with like neighbours, and to about 0.03 electron. A positive imbalance makes Vzz more positive, but uneven p orbitals, which aren't counted, often outweigh it.", "The gradient at Ni1 and Ni2 is less sure than the known error says. In our repeats of gradients over 0.3 × 10²¹ V/m² that passed our other checks, our DFT code's and VASP's sizes differed by over a quarter at 17 of 48 sites of Ni and 12 of 44 of Ir, against 4% of all others.", "At Rh, Se1 and Se2, a coarser mesh of k-points may change the gradient by up to a quarter, or by 0.04 × 10²¹ V/m² where it is small.", "The remaining notes are on the crystal's structure and ground state.", "The magnetic order is undecided, since the lowest states are too close to rank with confidence. Only some starts reach its moments, and DFT often gives such a metal moments that the real one lacks, so this one's may not be real."]}, "run_times": {"this_property": ["Our DFT code, r²SCAN single point with electric field gradients, 2 runs (28 atoms, spin-polarised): 53 s (196 k-points) and 63 s (108 k-points) on 16 vCPUs.", "Our DFT code, r²SCAN single point (28 atoms, 242 k-points, spin-polarised): 2.4 min on 16 vCPUs (Intel Xeon).", "Together these used 69 vCPU-minutes."]}}